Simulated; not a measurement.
{"material": "amorphous SiO₂/largely crystalline HfO₂ with an oxide layer of 50% Ga and 50% Ti", "family": "dipole layers between amorphous silica and largely crystalline hafnia", "design": {"dopant": "Ga", "codopant": "Ti", "share": 50}, "added_cations_1e14_per_cm2": {"Ga": 3.63, "Ti": 3.63}, "method": "Learned potentials made this structure. NEP89 quenched the two films, and PET-MAD relaxed them, and then, with every mass set to 25 u, melted the middle of the stack at 5000 K, held it at 3200 K for 4.5 ps, cooled it to 1400 K in 9 ps and then to 100 K, and relaxed it. r²SCAN at 500 eV (PAW, Γ point, dipole correction) then relaxed it for up to 12 steps, towards 0.12 eV/Å. Atoms tagged 0 stayed where the potentials put them, and those tagged 2 moved as one body. The undoped stacks' and crystalline oxides' values were calculated beforehand in the DFT code, with the same PAW files. A threshold shift is the vacuum step of a blank, which is the same stack with a layer of HfO₂, less this stack's.", "check_against_measurements": "This method missed its check: for six elements, differences between mean shifts were 0.32 V off, where 0.25 was allowed and predicting no change gives 0.44. That supports a large change's direction, and not its size. The other quantities are unchecked. No measured shift was compared for Ga. Measured with Ti alone, in other stacks: about +0.25 V for 1 nm of its oxide (Maeng et al., Applied Physics Letters 96, 082905, 2010).", "limits": "There is no silicon channel, gate metal or fixed charge, and the layer was put at the interface by hand. The potentials have no explicit long-range electrostatics. PET-MAD's energies favour large dipoles more than r²SCAN's do, so it probably exaggerates differences between layers. The slab's free faces can set its gap. The melt's height is fixed by an assumed volume for each oxide, which the added thickness mostly repeats.", "note": "This is one small glass. Its step scatters from glass to glass by 0.6 to 1.2 V, depending on the layer, so only the mean of many is a prediction. A state's shares are as the DFT code divides it among the atoms, and another division would give other shares.", "zero_of_the_shifts": "The blank only adds HfO₂ to HfO₂, which should shift nothing, yet its vacuum step lies 0.26 ± 0.05 V from that of the stack with no layer, for an unknown cause. So the zero of these shifts is unsure by about that much, and those from the blank were mostly more negative than the measured ones.", "threshold_shift_of_all_cells_V": {"mean": 0.102, "standard_error": 0.063, "cells": 127, "mean_from_the_stack_with_no_layer": 0.364}, "r2SCAN": {"vacuum_step_hafnia_less_silica_eV": 0.519, "slab_gap_eV": 1.884, "highest_filled_state_shares": {"O": 0.94, "Si": 0.0, "Hf": 0.05, "Ti": 0.01, "Ga": 0.0}, "lowest_empty_state_shares": {"O": 0.5, "Si": 0.5, "Hf": 0.0, "Ti": 0.0, "Ga": 0.0}, "threshold_shift_V": -2.309, "largest_force_left_eV_per_angstrom": 0.093, "dopants": {"Ga": {"effective_coordination_number": 4.12, "oxygen_bond_angstrom": 1.863, "share_of_its_oxygens_on_Si": 0.24, "share_of_its_oxygens_on_Hf": 0.71}, "Ti": {"effective_coordination_number": 4.35, "oxygen_bond_angstrom": 1.859, "share_of_its_oxygens_on_Si": 0.24, "share_of_its_oxygens_on_Hf": 0.65}}, "Si_O_Si_bridges": 42, "oxygens_on_one_Si": 11, "O_O_bonds": 0}, "structure_from_the_learned_potentials": {"cell_angstrom": [10.5, 10.5, 29.0], "elements": "O O Si O Si O Si O O O O Si O Si O O Si O O O O O O Si O O O O Si O O O Si Si Si O O Si O O Si O Si O O Si Si O O Si O Si Si O Si Si O O O O O O O O O O O Si O O Si Si Hf O O Hf O Hf Hf O O O O O O Hf O Hf O O O O O Hf Hf O Hf Hf O O Hf Hf O O Hf Hf Hf O O Hf O Hf O O O O O O Hf Hf O O O Hf O Hf O O O O O O O O O O O O Hf O O O Hf Hf O Ti O O O O O O Ti O Ga O O Ti Ga Ti O O Ga O O Ga", "tags": "1110001100010010101011111100111101111010010011000101000010111001101101012222221122122222112122221221112112112121112222121212112111211111211211211111111111111111111111", "positions_angstrom": [[8.2, 4.271, 12.727], [3.414, 6.364, 9.704], [9.421, 5.065, 12.048], [10.055, 2.446, 9.147], [4.059, 4.326, 6.197], [10.076, 6.903, 7.989], [2.476, 7.073, 10.835], [7.643, 0.259, 12.741], [9.13, 8.247, 6.11], [6.52, 6.773, 7.952], [8.006, 0.011, 6.042], [3.901, 9.804, 11.604], [5.602, 4.932, 6.131], [1.937, 6.441, 5.889], [1.129, 7.389, 9.954], [5.473, 0.71, 6.779], [6.732, 3.712, 12.358], [7.048, 4.171, 8.184], [7.51, 8.971, 19.346], [9.766, 10.467, 7.895], [9.004, 0.52, 10.443], [7.276, 7.376, 13.07], [4.395, 10.365, 10.107], [4.123, 1.322, 9.42], [5.451, 2.098, 8.927], [8.845, 6.334, 11.206], [3.003, 5.303, 5.351], [2.064, 6.485, 7.514], [9.051, 10.462, 11.983], [0.495, 4.955, 16.114], [1.915, 4.064, 9.585], [0.926, 2.272, 15.022], [3.913, 1.186, 6.623], [8.107, 7.634, 11.757], [6.106, 3.504, 9.4], [5.142, 9.373, 12.503], [2.435, 6.046, 12.06], [9.46, 9.825, 6.405], [6.921, 3.288, 10.773], [7.665, 1.368, 8.237], [1.809, 9.397, 6.146], [6.942, 7.932, 10.531], [6.841, 5.403, 7.128], [6.835, 9.361, 8.155], [9.133, 8.851, 11.765], [0.622, 3.197, 10.161], [6.793, 7.977, 9.011], [0.389, 10.054, 5.621], [3.007, 0.001, 5.914], [5.517, 9.824, 15.936], [3.948, 2.685, 5.905], [3.355, 4.802, 9.235], [1.074, 7.456, 8.35], [0.328, 6.162, 5.584], [9.141, 1.09, 8.911], [9.542, 6.713, 6.462], [2.926, 3.137, 12.939], [3.537, 4.511, 7.678], [4.84, 4.426, 9.799], [5.511, 4.725, 12.583], [10.229, 4.256, 10.949], [3.166, 1.264, 8.069], [1.465, 8.93, 7.709], [1.146, 2.078, 11.211], [3.004, 8.509, 11.296], [2.218, 7.992, 5.384], [10.219, 0.409, 13.028], [7.167, 1.166, 14.018], [8.254, 5.712, 6.349], [3.579, 2.25, 10.593], [6.946, 0.243, 7.285], [2.629, 1.982, 11.884], [9.692, 8.888, 23.212], [2.689, 2.391, 21.643], [7.938, 4.795, 23.638], [7.941, 0.98, 22.123], [9.687, 2.393, 21.64], [4.44, 0.98, 22.126], [2.6, 2.575, 19.434], [9.324, 4.441, 18.146], [2.689, 7.638, 21.626], [0.94, 10.032, 23.644], [8.312, 5.637, 15.551], [7.944, 10.037, 23.644], [9.691, 5.111, 21.824], [6.191, 8.889, 23.216], [6.189, 10.365, 21.834], [0.942, 6.226, 22.106], [4.229, 3.776, 19.273], [4.595, 1.384, 19.958], [4.437, 10.036, 23.649], [9.85, 9.655, 18.973], [9.696, 7.639, 21.624], [2.691, 3.644, 23.224], [6.19, 3.647, 23.22], [7.938, 2.351, 23.595], [2.844, 7.617, 19.398], [9.689, 3.645, 23.222], [9.692, 10.365, 21.828], [0.855, 3.816, 19.746], [3.655, 4.998, 13.238], [7.424, 4.754, 17.265], [4.442, 2.349, 23.6], [5.843, 10.379, 17.465], [6.187, 7.422, 19.346], [0.94, 0.98, 22.122], [0.87, 0.248, 18.176], [0.889, 6.655, 19.894], [0.94, 7.59, 23.582], [0.743, 5.19, 18.222], [0.941, 4.789, 23.64], [9.462, 2.861, 19.57], [10.339, 5.536, 13.287], [4.376, 6.388, 20.013], [6.19, 5.112, 21.818], [7.943, 7.596, 23.577], [6.186, 2.391, 21.639], [2.692, 5.109, 21.826], [3.578, 7.175, 15.943], [7.941, 6.229, 22.104], [1.777, 8.862, 18.13], [4.442, 4.793, 23.64], [7.982, 6.576, 20.055], [2.69, 8.887, 23.214], [7.862, 1.276, 19.972], [8.06, 0.124, 18.317], [0.936, 2.346, 23.597], [7.942, 3.825, 20.318], [3.045, 4.877, 15.123], [7.051, 2.816, 17.87], [6.192, 7.642, 21.625], [4.03, 9.207, 15.853], [10.174, 7.101, 17.672], [1.004, 1.218, 19.967], [2.036, 3.502, 17.604], [9.67, 1.473, 17.965], [4.444, 7.596, 23.577], [2.988, 0.455, 12.321], [6.246, 3.088, 19.686], [2.69, 10.364, 21.83], [1.725, 7.426, 15.494], [4.383, 8.962, 19.559], [4.441, 6.228, 22.105], [9.464, 7.754, 19.5], [0.44, 10.217, 16.135], [10.019, 5.996, 15.004], [6.344, 8.493, 15.305], [5.994, 0.497, 14.92], [2.64, 6.112, 17.875], [8.304, 9.414, 16.683], [9.672, 7.814, 15.145], [8.509, 1.436, 14.92], [10.292, 0.94, 14.813], [5.377, 4.814, 16.612], [4.387, 0.055, 18.7], [6.253, 5.18, 18.914], [2.837, 0.949, 18.106], [4.505, 5.24, 18.099], [5.663, 8.023, 13.563], [7.978, 7.804, 16.067], [4.772, 7.208, 17.688], [4.399, 6.841, 14.111], [0.564, 8.35, 16.515], [6.487, 2.472, 13.366], [7.384, 6.934, 17.55], [1.832, 3.673, 15.777]]}, "structure_after_r2SCAN": {"cell_angstrom": [10.5, 10.5, 29.0], "elements": "O O Si O Si O Si O O O O Si O Si O O Si O O O O O O Si O O O O Si O O O Si Si Si O O Si O O Si O Si O O Si Si O O Si O Si Si O Si Si O O O O O O O O O O O Si O O Si Si Hf O O Hf O Hf Hf O O O O O O Hf O Hf O O O O O Hf Hf O Hf Hf O O Hf Hf O O Hf Hf Hf O O Hf O Hf O O O O O O Hf Hf O O O Hf O Hf O O O O O O O O O O O O Hf O O O Hf Hf O Ti O O O O O O Ti O Ga O O Ti Ga Ti O O Ga O O Ga", "tags": "1110001100010010101011111100111101111010010011000101000010111001101101012222221122122222112122221221112112112121112222121212112111211111211211211111111111111111111111", "positions_angstrom": [[8.15, 4.251, 12.749], [3.386, 6.38, 9.689], [9.308, 5.096, 12.012], [10.055, 2.446, 9.147], [4.059, 4.326, 6.197], [10.076, 6.903, 7.989], [2.445, 7.074, 10.833], [7.551, 0.203, 12.681], [9.13, 8.247, 6.11], [6.52, 6.773, 7.952], [8.006, 0.011, 6.042], [3.86, 9.807, 11.606], [5.602, 4.932, 6.131], [1.937, 6.441, 5.889], [1.102, 7.391, 9.948], [5.473, 0.71, 6.779], [6.667, 3.745, 12.328], [7.048, 4.171, 8.184], [7.142, 9.3, 19.309], [9.766, 10.467, 7.895], [8.972, 0.493, 10.416], [7.2, 7.385, 13.064], [4.356, 10.366, 10.104], [4.111, 1.326, 9.431], [5.44, 2.104, 8.936], [8.635, 6.282, 11.112], [3.003, 5.303, 5.351], [2.064, 6.485, 7.514], [8.976, 10.418, 11.951], [0.184, 5.234, 16.048], [1.875, 4.094, 9.57], [0.672, 2.521, 14.866], [3.913, 1.186, 6.623], [8.005, 7.617, 11.737], [6.086, 3.522, 9.39], [5.101, 9.378, 12.494], [2.373, 6.009, 12.017], [9.46, 9.825, 6.405], [6.922, 3.362, 10.744], [7.665, 1.368, 8.237], [1.809, 9.397, 6.146], [6.851, 7.979, 10.534], [6.841, 5.403, 7.128], [6.835, 9.361, 8.155], [9.07, 8.805, 11.719], [0.59, 3.228, 10.179], [6.793, 7.977, 9.011], [0.389, 10.054, 5.621], [3.007, 0.001, 5.914], [5.306, 9.934, 15.856], [3.948, 2.685, 5.905], [3.326, 4.814, 9.235], [1.074, 7.456, 8.35], [0.328, 6.162, 5.584], [9.141, 1.09, 8.911], [9.542, 6.713, 6.462], [2.94, 3.15, 12.935], [3.537, 4.511, 7.678], [4.818, 4.444, 9.779], [5.462, 4.764, 12.582], [10.185, 4.282, 10.963], [3.166, 1.264, 8.069], [1.465, 8.93, 7.709], [1.128, 2.125, 11.228], [2.964, 8.508, 11.293], [2.218, 7.992, 5.384], [10.133, 0.422, 12.963], [7.035, 1.164, 13.904], [8.254, 5.712, 6.349], [3.549, 2.269, 10.577], [6.946, 0.243, 7.285], [2.616, 2.003, 11.887], [9.306, 9.217, 23.157], [2.302, 2.72, 21.588], [7.551, 5.124, 23.584], [7.555, 1.309, 22.068], [9.3, 2.722, 21.585], [4.053, 1.309, 22.072], [2.221, 2.854, 19.38], [8.946, 4.762, 18.083], [2.302, 7.967, 21.572], [0.554, 10.361, 23.589], [8.012, 5.925, 15.54], [7.557, 10.366, 23.589], [9.304, 5.44, 21.769], [5.805, 9.218, 23.161], [5.803, 10.694, 21.779], [0.556, 6.555, 22.052], [3.832, 4.079, 19.234], [4.233, 1.697, 19.876], [4.051, 10.365, 23.594], [9.488, 9.972, 18.972], [9.309, 7.968, 21.569], [2.304, 3.973, 23.17], [5.803, 3.976, 23.165], [7.552, 2.68, 23.541], [2.496, 7.948, 19.338], [9.302, 3.974, 23.167], [9.305, 10.694, 21.773], [0.488, 4.149, 19.701], [3.583, 5.041, 13.258], [7.045, 5.11, 17.236], [4.055, 2.678, 23.545], [5.501, 10.586, 17.378], [5.828, 7.777, 19.345], [0.554, 1.308, 22.067], [0.479, 0.546, 18.124], [0.487, 6.98, 19.798], [0.554, 7.919, 23.527], [0.368, 5.477, 18.164], [0.554, 5.118, 23.585], [9.102, 3.178, 19.52], [10.148, 5.759, 13.209], [4.001, 6.694, 19.978], [5.804, 5.441, 21.764], [7.557, 7.925, 23.523], [5.799, 2.72, 21.584], [2.306, 5.438, 21.771], [3.435, 7.263, 15.882], [7.555, 6.558, 22.05], [1.415, 9.155, 18.08], [4.055, 5.122, 23.585], [7.614, 6.903, 20.016], [2.304, 9.216, 23.159], [7.457, 1.616, 19.89], [7.701, 0.43, 18.275], [0.55, 2.675, 23.542], [7.577, 4.133, 20.236], [2.76, 5.019, 15.049], [6.6, 3.187, 17.759], [5.806, 7.971, 21.571], [3.849, 9.304, 15.646], [9.758, 7.463, 17.535], [0.614, 1.542, 19.902], [1.585, 3.716, 17.559], [9.299, 1.774, 17.903], [4.058, 7.924, 23.523], [2.945, 0.466, 12.299], [5.871, 3.394, 19.627], [2.304, 10.692, 21.776], [1.589, 7.63, 15.478], [4.0, 9.31, 19.582], [4.054, 6.557, 22.05], [9.104, 8.062, 19.45], [0.207, 10.465, 16.069], [9.7, 6.236, 14.913], [6.208, 8.599, 15.321], [5.858, 0.564, 14.83], [2.3, 6.35, 17.88], [8.07, 9.739, 16.654], [9.486, 8.06, 15.062], [8.356, 1.54, 14.78], [10.135, 1.104, 14.694], [4.926, 5.394, 16.57], [4.037, 0.349, 18.622], [5.882, 5.488, 18.898], [2.464, 1.213, 18.065], [4.125, 5.59, 18.184], [5.608, 8.052, 13.6], [7.885, 8.067, 16.173], [4.356, 7.607, 17.743], [4.293, 6.887, 14.048], [0.413, 8.592, 16.434], [6.349, 2.436, 13.2], [7.062, 7.239, 17.578], [1.486, 3.908, 15.73]]}, "run_times": ["melt and quench of 2 cells with the learned potential PET-MAD, 64 runs (166 atoms): 3,446 to 5,649 s each on 4 vCPUs (AMD EPYC).", "r²SCAN relaxation, 128 runs (166 atoms): 92 to 744 s each on 16 vCPUs (AMD EPYC, Intel Xeon).", "HSE06 single point, 4 runs (166 atoms): 446 to 1,304 s each on 16 vCPUs (AMD EPYC, Intel Xeon)."]}